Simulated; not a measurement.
{"formula": "Sr2BiIrO6", "space_group": "R-3", "property": "electric field gradients and quadrupole couplings", "method": {"name": "r²SCAN", "program": "dft", "known_error": "These runs use the DFT code's usual PAW data, as the ground state did."}, "notes": ["Spin–orbit coupling is left out, which can move the gradients at and beside Bi and Ir. In our tests it moved some heavy elements' by next to nothing, and Bi's in Bi₂Se₃ by over half.", "The gradients are those of the magnetic state, whose order, uneven filling of the orbitals or slight distortion can give a site a gradient or an asymmetry that the structure's symmetry forbids. Where it makes a site's atoms differ, the largest is given. An NQR line leaves out the hyperfine field of that order, which would split it.", "The gradient at Ir depends on how its open d shell is filled, which spin–orbit coupling, left out here, can change. In our tests on four salts of Fe with nearly degenerate d orbitals, the splittings were mostly 1.6 to 3 times too large.", "The remaining notes are on the crystal's structure and ground state.", "With spin–orbit coupling a gap in r²SCAN is usually too narrow, so it needn't be nearer the real one than the gap without.", "The magnetic orders were compared without spin–orbit coupling, which is strong on Ir, and can change which is lowest.", "r²SCAN can choose the wrong magnetic order, or give one to a crystal that really has none."], "caution": "The crystal's structure or ground state is in some doubt; see the notes after the results.", "values": {"sites": {"Sr": {"Vzz_1e21_V_per_m2": 4.95, "asymmetry": 0.0, "isotope": "87Sr", "quadrupole_coupling_size_MHz": 36.5, "highest_NQR_line_MHz": 6.08}, "Bi": {"Vzz_1e21_V_per_m2": -1.96, "asymmetry": 0.0, "Vzz_axis": "along c", "isotope": "209Bi", "quadrupole_coupling_size_MHz": 20.0, "highest_NQR_line_MHz": 3.33}, "Ir": {"Vzz_1e21_V_per_m2": -31.1, "asymmetry": 0.0, "isotope": "191Ir", "quadrupole_coupling_size_MHz": 613, "highest_NQR_line_MHz": 306}, "O": {"Vzz_1e21_V_per_m2": 9.24, "asymmetry": 0.26, "isotope": "17O", "quadrupole_coupling_size_MHz": 5.72, "highest_NQR_line_MHz": 1.69}}}, "structure": {"cell": {"a": 5.995, "c": 13.779}, "sites": [["Sr", "6c", 0, 0, 0.2599], ["Bi", "3a", 0, 0, 0], ["Ir", "3b", 0, 0, 0.5], ["O", "18f", 0.0343, 0.432, 0.2475]], "relaxed_in": "r²SCAN", "starting_structure": "a calculated one, made by putting other elements into a structure from the Materials Project or the Crystallography Open Database and relaxing it with the learned potential PET-OMat"}, "ground_state": {"method": "r²SCAN", "program": "dft", "energy_above_hull_meV_per_atom": 52, "magnetic_order": "antiferromagnetic"}, "notes_on_the_results": {"notes": ["The gradients are for atoms at rest. Vzz is the tensor's principal value of largest size. A coupling is the size of eQVzz/h, for the isotope's tabulated quadrupole moment Q (Stone, IAEA, INDC(NDS)-0833, 2021, and for Bi arXiv:2503.19488).", "By Löwdin's projections in the DFT code, Bi's p orbital along the axis of Vzz holds 0.56 electrons, and the two across it 0.52 each on average. These counts move charge from anions to cations, so they compare only between sites with like neighbours, and to about 0.03 electron. In our tests an imbalance of under 0.2 electron followed the gradient poorly.", "The gradient at Ir is less sure than the known error says.", "The remaining notes are on the crystal's structure and ground state.", "Without a U, the gap in r²SCAN of a compound with moments on an open d shell can be several times too narrow."]}, "run_times": {"this_property": ["r²SCAN single point with electric field gradients (20 atoms, 392 k-points, spin-polarised): 64 s on 16 vCPUs (Intel Xeon).", "r²SCAN single point (20 atoms, 392 k-points, spin-polarised): 61 s on 16 vCPUs (AMD EPYC).", "Together these used 33 vCPU-minutes."]}}